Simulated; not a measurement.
{"step": "Ru(Me-amd)(CO)* → Ru(Me-amd)* + CO*", "abbreviations": {"Me-amd": "N,N'-dimethylacetamidinate, C4H9N2"}, "face": "Ru(0001)", "about": "Part of a network of reactions for the thermal atomic layer deposition of Ru on itself. The slab was cut from the crystal at rev-vdW-DF2's lattice (a = 2.711, c = 4.276 Å), and is 6.4 Å thick, with its lowest 50% of atoms held. In rev-vdW-DF2's tests of this slab with Cl, CO and an adatom, a finer k-mesh than the energies' moved an energy of adsorption by up to 0.01 eV (0.5%), a wider cell (where the site was the same) by 0.01 eV (0.6%), and more held layers by 0.07 eV (3.3%), where the percentages are of those energies' mean size.", "method": "Plane-wave PAW DFT in our DFT code. rev-vdW-DF2 made the structures and vibrations, from starts that learned potentials proposed, and r²SCAN+rVV10, optB88-vdW and RPBE are single points on those structures. optB88-vdW is close kin to rev-vdW-DF2, so their agreement shows little, and RPBE has no dispersion, so it binds large fragments too weakly. A star marks what is adsorbed. Each fragment is alone in its cell on a clean face, where a film that grows is crowded and rough. Energies are electronic, with no zero-point energy unless they say so. The slab is Ru64, with its lowest 32 atoms held, in a cell of 1.02 nm² by 25 Å, with a dipole correction. Its k-mesh is 2×2 shifted for structures and 3×3 shifted for energies, which are extrapolated from a Gaussian smearing of 0.2 eV. Each energy had a search for lower electronic states. rev-vdW-DF2's also tested for a magnet, and the other methods have spin only where it found one. Wavenumbers are with the slab held still, so by the reduced mass the stretch of a bond to one of its atoms is too low, by up to about half where that atom is much the lighter. Reactants and products are each at their lowest found, and apart, from runs that aren't among those timed here. Atoms count as bonded within 1.22 times the sum of their covalent radii plus 0.1 Å, and hollows of different stacking aren't told apart.", "search": "The learned potential PET-MAD began 18 scans and 40 guesses with the bonds half made, and refined the lowest, which it also tried at 24 other places. Another learned potential climbed from 32 copies of the lowest tops. DFT tried 2 of the lowest paths, and a lower one may exist. Moves between sites and conformers are taken to be faster than the step. One calculator jumped between all these structures, which is the likely cause of any warning on its trajectory's energy.", "known_errors": ["Against 15 barriers of small molecules on Ru, Rh, Ir and NiAl, derived from measurements (three are those of functionals that match molecular beams, one of them RPBE), the mean absolute error was 0.41 eV (46% of the mean size) in rev-vdW-DF2, 0.50 (55%) in r²SCAN+rVV10, 0.35 (39%) in optB88-vdW and 0.16 (18%) in RPBE. On average rev-vdW-DF2 put the 7 from the gas 0.56 eV (77%) too low, the 5 splittings on the surface 0.29 eV (31%) too low and the 3 recombinations 0.28 eV (22%) too high. In rev-vdW-DF2, 29 differences between them of over 0.2 eV (0.87 on average) were 58% off, and 86% had the right sign. So rev-vdW-DF2 missed our pass mark (0.2 eV and 25%, with differences under 50% off and 85% right in sign). RPBE met it. Trends between faces are barely tested. No measured case had a halogen, a precursor or a large ligand, or was on Mo or a silicide.", "In all 26 whole reactions that were checked against tabulated enthalpies (of metal halides, carbonyls and RuO₄), all four methods put the way from the gaseous precursor to the film too far uphill, by a mean 1.6 to 1.9 eV a molecule (47% to 57% of the mean size). Their spread doesn't show this error, and how it's shared among the steps is unknown.", "A random 162 steps were searched again on PET-MAD alone, about three times as hard and from another seed. In rev-vdW-DF2 its top was over 0.1 eV lower (about 14% of a typical barrier) in 24, and that much higher in 11. Only 10 of the lower ones were converged saddles that lead to the products, and those were at most 0.5 eV lower.", "As a test of the program alone, VASP made r²SCAN+rVV10 single points on the same structures for 1099 steps of smaller fragments without spin. Its barriers differed from our DFT code's by a mean 0.004 eV (0.6% of their mean size), and by at most 0.03."], "outcome": "The top is a saddle that was converged on DFT's forces, with a negative curvature along its mode. DFT relaxations from its two sides gave the structures before and after it. Those could stop at 0.05 eV/Å, so either may be a shelf and no true minimum.", "top_above_the_reactants_eV": {"rev-vdW-DF2": 0.29, "r²SCAN+rVV10": 0.25, "optB88-vdW": 0.33, "RPBE": 0.37, "range": "0.12 eV, 39% of their mean size (0.08 eV without RPBE)"}, "reaction_energy_eV": {"rev-vdW-DF2": 0.28, "r²SCAN+rVV10": 0.23, "optB88-vdW": 0.29, "RPBE": 0.23, "range": "0.06 eV, 23% of their mean size (0.06 eV without RPBE)", "signs": "agree"}, "rates": {"about": "By transition-state theory, at kT/h over the highest in free energy of the top and the two sides, with no tunnelling, diffusion or count of equivalent paths. Where two fragments meet, a constant is per site, and is to be multiplied by both coverages. The adsorbate's atoms vibrate harmonically on a rigid slab, with imaginary modes and those under 50 cm⁻¹ raised to that, which understates the entropy of what is loosely bound.", "°C": [200, 300, 400], "forward": {"rev-vdW-DF2_zero_point_change_to_the_top_eV": -0.01, "rev-vdW-DF2_prefactor_over_the_top_at_300_°C_per_s": "4.0e+12", "log10_rate_constant_per_s": {"rev-vdW-DF2": [9.6, 10.1, 10.5], "r²SCAN+rVV10": [10.0, 10.5, 10.8], "optB88-vdW": [9.2, 9.8, 10.3], "RPBE": [8.8, 9.5, 10.0], "range": [1.2, 1.0, 0.8], "range_without_RPBE": [0.8, 0.7, 0.5]}}, "backward": {"rev-vdW-DF2_zero_point_change_to_the_top_eV": -0.03, "rev-vdW-DF2_prefactor_over_the_top_at_300_°C_per_s": "2.6e+12", "log10_rate_constant_per_s": {"rev-vdW-DF2": [12.5, 12.5, 12.5], "r²SCAN+rVV10": [12.4, 12.4, 12.5], "optB88-vdW": [12.3, 12.3, 12.4], "RPBE": [11.2, 11.4, 11.6], "range": [1.3, 1.1, 0.9], "range_without_RPBE": [0.2, 0.2, 0.1]}}}, "in_rev-vdW-DF2": {"apart": {"Ru(Me-amd)(CO)*": "Ru to 3 Ru; N to 1 Ru (×2); C to 1 Ru", "Ru(Me-amd)*": "Ru to 3 Ru; N to 1 Ru (×2)", "CO*": "C to 1 Ru"}, "along_the_path": {"before": {"eV_against_the_top_on_the_structures_mesh": -0.23, "parting_Ru1–C17_Å": 2.07, "bonded": "Ru to 4 Ru; N to 1 Ru (×2); C to 1 Ru"}, "top": {"eV_against_the_top_on_the_structures_mesh": 0.0, "parting_Ru1–C17_Å": 3.79, "bonded": "Ru to 4 Ru; N to 1 Ru (×2); C to 2 Ru"}, "after": {"eV_against_the_top_on_the_structures_mesh": -0.13, "parting_Ru1–C17_Å": 4.32, "bonded": "Ru to 3 Ru; N to 1 Ru (×2); C to 3 Ru"}}, "at_the_top": {"bonds_to_the_slab_Å": {"Ru1–Ru(s)": [2.32, 2.35, 2.63, 3.13], "N6–Ru(s)": [2.12], "N12–Ru(s)": [2.16], "C17–Ru(s)": [1.9, 2.53]}, "own_bonds_Å": {"C2–N6": 1.47, "N6–C7": 1.31, "C7–C8": 1.51, "Ru1–N12": 2.11, "C7–N12": 1.4, "N12–C13": 1.48, "C17–O18": 1.18}, "bader_charge_e": -0.61, "bader_charges_e": {"Ru1": 0.16, "C2": 0.3, "N6": -1.09, "C7": 0.94, "C8": 0.02, "N12": -1.02, "C13": 0.29, "C17": 0.69, "O18": -1.13}, "work_function_eV": {"clean": 5.3, "with_it": 3.83}, "d_band_centre_of_the_bonded_atoms_when_clean_eV": -1.46, "largest_move_of_a_slab_atom_Å": 0.19, "wavenumbers_cm-1": "110i 37 55 87 97 108 116 148 165 207 212 227 231 247 265 273 309 361 407 418 440 503 528 612 785 934 994 1006 1071 1077 1090 1095 1121 1252 1352 1367 1385 1405 1411 1420 1424 1439 1456 1508 1791 2870 2895 2950 2952 2968 2988 2999 3014 3077", "structure_Å": "Ru1 0.00 0.00 1.74; C2 3.77 2.08 2.92; H3 3.68 1.53 3.87; H4 4.52 1.55 2.31; H5 4.15 3.09 3.11; N6 2.50 2.10 2.18; C7 1.40 2.28 2.87; C8 1.42 2.78 4.30; H9 2.42 3.14 4.57; H10 1.13 1.99 5.01; H11 0.72 3.61 4.41; N12 0.15 2.03 2.28; C13 -1.03 2.51 3.03; H14 -1.07 3.61 3.05; H15 -1.04 2.12 4.07; H16 -1.93 2.15 2.52; C17 -0.01 -3.79 1.73; O18 -0.01 -4.20 2.84; Ru(s) 1.47 -0.45 0.01; Ru(s) -0.04 2.07 0.12; Ru(s) -0.06 -2.71 0.16; Ru(s) -1.56 -0.44 0.04; Ru(s) 2.67 2.00 0.07; Ru(s) 1.34 -5.07 0.02"}}, "run_times": ["a search for a fragment's poses with the learned potential PET-MAD (82 atoms): 706 s on 16 vCPUs (AMD EPYC).", "a search for a step's saddles with the learned potential PET-MAD (82 atoms): 1,496 s on 16 vCPUs (AMD EPYC).", "rev-vdW-DF2 search for a saddle and its ends in our DFT code, with the learned potential PET-MAD choosing the steps (82 atoms): 943 s on 16 vCPUs (AMD EPYC).", "rev-vdW-DF2 relaxation of a slab in our DFT code (64 atoms): 29 s on 16 vCPUs (AMD EPYC).", "rev-vdW-DF2 single point on a slab in our DFT code, with a search for lower electronic states, 3 runs (64 to 82 atoms): 18 to 417 s each on 16 vCPUs (AMD EPYC).", "r²SCAN+rVV10 single point on a slab in our DFT code, with a search for lower electronic states, 2 runs (64 to 82 atoms): 115 to 159 s each on 16 vCPUs (AMD EPYC).", "optB88-vdW single point on a slab in our DFT code, with a search for lower electronic states, 2 runs (64 to 82 atoms): 35 to 76 s each on 16 vCPUs (AMD EPYC).", "RPBE single point on a slab in our DFT code, with a search for lower electronic states, 2 runs (64 to 82 atoms): 31 to 62 s each on 16 vCPUs (AMD EPYC).", "searches for saddles and their ends with a learned potential, and not DFT (82 atoms): 33 s on one shared H100.", "rev-vdW-DF2 force constants of an adsorbate by finite differences in our DFT code, 3 runs (82 atoms): 684 to 1,205 s each on 16 vCPUs (AMD EPYC, Intel Xeon)."]}